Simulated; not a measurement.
{"formula": "Ti2MoRh", "space_group": "P4/mmm", "property": "Bader charges", "method": {"name": "r²SCAN, with Bader's analysis of the density", "program": "our DFT code", "known_error": "In our tests on over 100 crystals, our DFT code's and VASP's mean charges of an element differed by 0.01 e in the median, and by about 0.3 e at most, in perchlorates, where our DFT code's match a calculation with all the electrons."}, "notes": ["A Bader charge is not an oxidation state: in a salt it's usually smaller, and in an alloy it also counts how the atoms share the space.", "Our own script averages the atoms' charges, and gives any maximum of the density on a bond between two like atoms of a non-metal or metalloid to those atoms.", "Electrons between the atoms, as in an electride, count as an atom's unless the density has a maximum there."], "structure": {"cell": {"a": 4.416, "c": 3.086}, "sites": [["Ti", "2e", 0, 0.5, 0.5], ["Mo", "1a", 0, 0, 0], ["Rh", "1c", 0.5, 0.5, 0]], "relaxed_in": "r²SCAN", "starting_structure": "a calculated one from the Open Quantum Materials Database"}, "values": {"mean_charges_e": {"Ti": 1.27, "Mo": -0.88, "Rh": -1.66}, "mean_basin_volumes_Å3": {"Ti": 9.9, "Mo": 19.6, "Rh": 20.9}}, "ground_state": {"method": "r²SCAN", "program": "our DFT code", "energy_above_hull_meV_per_atom": 16, "magnetic_order": "none"}, "notes_on_the_results": {"notes": ["The remaining notes are on the crystal's structure and ground state.", "An estimate puts this formula's other structure higher. It rests on a stored DFT result in VASP's r²SCAN, shifted by a fit to the scale of our DFT code's r²SCAN. Only the shift depends on a structure that a learned potential relaxed."]}, "run_times": {"this_property": ["Our DFT code, r²SCAN single point with Bader charges (4 atoms, 3,388 k-points): 35 s on 4 vCPUs (Intel Xeon)."]}}